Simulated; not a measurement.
{"formula": "HoAl3", "space_group": "R-3m", "property": "plasma frequency and Fermi velocity", "method": {"name": "r²SCAN", "program": "Our DFT code and BoltzTraP2 26.3.1", "known_error": "In our tests on 28 metals, its plasma frequencies missed the measured ones by 13% in the median and were mostly too high, most of all in the magnets Fe and FeSn, at 1.7 and 2.6 times the measured."}, "notes": ["BoltzTraP2 interpolated the bands from 512 irreducible k-points. The sums over the Fermi surface are at 300 K, without spin–orbit coupling. The plasma frequency is Drude's, unscreened. All electrons are taken to have one mean free path λ, which isn't calculated. Correlations that make electrons heavier are left out.", "The remaining notes are on the crystal's structure and ground state.", "Ho is calculated as trivalent, with its 4f electrons held in the core, so their moment and levels are left out. Its PAW file is pslibrary's, regenerated with an added f projector that was set by agreement with VASP."], "values": {"plasma_frequency_eV": 3.9, "rms_fermi_velocity_1e5_m_per_s": 6.48, "resistivity_times_mean_free_path_1e-16_ohm_m2": 22.5, "lowest_plasma_frequency_eV": 3.86, "highest_plasma_frequency_eV": 3.99, "resistivity_times_mean_free_path_along_best_axis_1e-16_ohm_m2": 21.6, "resistivity_times_mean_free_path_along_worst_axis_1e-16_ohm_m2": 23.0}, "structure": {"cell": {"a": 6.052, "c": 35.683}, "sites": [["Ho", "3a", 0, 0, 0], ["Ho", "6c", 0, 0, 0.131], ["Ho", "6c", 0, 0, 0.4001], ["Al", "9e", 0.5, 0, 0], ["Al", "18h", 0.1495, 0.8505, 0.7328], ["Al", "18h", 0.1638, 0.8362, 0.1998]], "relaxed_in": "r²SCAN", "starting_structure": "a calculated one from the Materials Project"}, "ground_state": {"method": "r²SCAN", "program": "our DFT code", "energy_above_hull_meV_per_atom": 0, "magnetic_order_without_4f_moments": "none"}, "notes_on_the_results": {"notes": ["The plasma frequency is 3.86 eV in the ab plane and 3.99 along c, with a root mean square of 3.90. On their own k-mesh, these sums have 0.26 states per eV and atom at the Fermi level.", "The resistivity times λ is 23.0 × 10⁻¹⁶ Ω m² in the ab plane and 21.6 along c, with a harmonic mean of 22.5."]}, "run_times": {"this_property": ["Our DFT code, r²SCAN single point with band energies, 7 runs (20 atoms, 196 k-points): from 10 s (bands at 32 k-points) to 27 s (bands at 320 k-points) on 16 vCPUs (AMD EPYC), summing to 2.4 min.", "BoltzTraP2, band interpolation and Boltzmann transport, 4 runs (20 atoms): from 4 s (6 bands, 32 irreducible k-points) to 9 s (7 bands, 512 irreducible k-points) on 4 vCPUs (AMD EPYC), summing to 28 s.", "Together these used 40 vCPU-minutes."]}}